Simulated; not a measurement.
{"formula": "CaZn2Al", "space_group": "Cmcm", "property": "electric field gradients and quadrupole couplings", "method": {"name": "r²SCAN", "program": "dft", "known_error": "In our tests on 74 crystals, 83 quadrupole couplings of various elements lay typically 10% from the measured ones, and within 25% four times in five, though small ones can be far off."}, "notes": ["The gradients are for atoms at rest. Vzz is the tensor's principal value of largest size. A coupling is the size of eQVzz/h, for the isotope's tabulated quadrupole moment Q (Stone, IAEA, INDC(NDS)-0833, 2021)."], "caution": "Some of these results are doubtful; see the notes after them.", "values": {"sites": {"Ca": {"Vzz_1e21_V_per_m2": 0.87, "asymmetry": 0.59, "isotope": "43Ca", "quadrupole_coupling_size_MHz": 0.856, "highest_NQR_line_MHz": 0.177}, "Zn": {"Vzz_1e21_V_per_m2": -2.11, "asymmetry": 0.11, "isotope": "67Zn", "quadrupole_coupling_size_MHz": 6.23, "highest_NQR_line_MHz": 1.86}, "Al": {"Vzz_1e21_V_per_m2": 1.1, "asymmetry": 0.48, "Vzz_axis": "along c", "isotope": "27Al", "quadrupole_coupling_size_MHz": 3.9, "highest_NQR_line_MHz": 1.12}}}, "structure": {"cell": {"a": 4.408, "b": 10.55, "c": 6.652}, "sites": [["Ca", "4c", 0, 0.0841, 0.25], ["Zn", "8f", 0, 0.3777, 0.0602], ["Al", "4c", 0, 0.7911, 0.25]], "relaxed_in": "r²SCAN", "starting_structure": "a calculated one from the Alexandria database"}, "ground_state": {"method": "r²SCAN", "program": "dft", "energy_above_hull_meV_per_atom": 39, "magnetic_order": "none"}, "notes_on_the_results": {"notes": ["By Löwdin's projections, Al's p orbital along the axis of Vzz holds 1.02 electrons, and the two across it 1.10 each on average. These counts move charge from anions to cations, so they compare only between sites with like neighbours, and to about 0.03 electron. In our tests an imbalance of under 0.2 electron followed the gradient poorly.", "At Ca and Zn, a coarser mesh of k-points may change the gradient by up to a quarter, or by 0.04 × 10²¹ V/m² where it is small."]}, "run_times": {"this_property": ["r²SCAN single point with electric field gradients, 2 runs (8 atoms): 9 s (1,344 k-points) and 10 s (2,560 k-points) on 16 vCPUs (AMD EPYC).", "r²SCAN single point (8 atoms, 576 k-points): 19 s on 4 vCPUs (AMD EPYC).", "Together these used 6.3 vCPU-minutes."]}}